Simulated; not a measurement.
{"formula": "Zr", "space_group": "P6/mmm", "property": "optical response and colour of a metal", "method": {"name": "r²SCAN", "program": "dft", "known_error": "In our tests on 21 metals, its reflectance near 633 nm missed the measured one by 4 percentage points in the median, but by 19 to 28 in copper, TiN and AuAl₂, and in an earlier test by 38 in VN."}, "notes": ["The spectrum is that of independent particles, without local fields or spin–orbit coupling. The free electrons' damping isn't calculated, but taken as 0.1 eV. The transitions between bands are smeared by 0.1 eV, and their lifetimes, which would smooth peaks and dips, are left out.", "A reflectance is a flat surface's at normal incidence, and the colour is that of its mirror reflection in daylight. They and ε are means over polarisations. The film is free-standing and has that mean ε, and the sunlight is AM1.5G. The sphere is far smaller than the wavelength, and a value for a range is a mean over photon energy.", "The lowest plasmon is taken as the first energy at which ε₁ rises through zero with an ε₂ under 2, or under 5 if that zero is sharp. The strongest peak of energy loss can lie far higher. Over 8 eV ε₁ often grazes zero, so the plasmon can be many eV wide, and another zero could have counted. Its energy hasn't been tested against measurement."], "values": {"unscreened_plasma_energy_of_free_electrons_eV": 3.95, "polarisation_of_plasmon_and_onset": "none, as they are those of the mean ε", "lowest_plasmon_eV": 9.12, "interband_onset_eV": null, "reflectance_percent": {"450 nm": 58, "550 nm": 57, "633 nm": 57, "650 nm": 56}, "permittivity_at_633_nm": {"ε1": 3.4, "ε2": 26}, "interband_ε2": {"0.5 eV": 61, "0.75 eV": 50, "1 eV": 39, "1.25 eV": 34, "1.5 eV": 29, "2 eV": 26, "3 eV": 19, "5 eV": 7.5}, "colour_CIELAB": {"L*": 80, "a*": 0, "b*": -1, "C*": 1}, "sunlight_absorbed_by_an_opaque_piece_percent": 40, "daylight_through_a_10_nm_film_percent": 17, "width_of_hyperbolic_range_eV": 0.0, "absorption_of_a_small_sphere_in_water_um2_per_um3": {"400 to 700 nm": 11, "700 to 1350 nm": 4.5}, "mean_interband_ε2_from_800_to_2500_nm": 41}, "structure": {"cell": {"a": 5.039, "c": 3.157}, "sites": [["Zr", "1a", 0, 0, 0], ["Zr", "2d", "1/3", "2/3", 0.5]], "relaxed_in": "r²SCAN", "starting_structure": "a calculated one from the Materials Cloud three-dimensional crystals database, as copied in the data set Massive Atomic Diversity"}, "ground_state": {"method": "r²SCAN", "program": "dft", "energy_above_hull_meV_per_atom": 0, "magnetic_order": "none"}, "notes_on_the_results": {"notes": ["The free electrons' plasma energy is 3.95 eV (3.9 across c and 4.0 along c). The mean ε₁ first rises through zero at 1.02 eV, but with an ε₂ of 41 that is too damped to count as a plasmon. The lowest zero that is sharp, or has little loss, is the plasmon at 9.12 eV. By axis, the lowest plasmons are: none under 8 eV across c and 7.98 eV (a zero at 0.89 eV is too damped) along c.", "The mean ε₂ of the transitions between bands is already over 1 at 0.3 eV, the lowest energy that is looked at, so no onset is given. A clear window, in which it stays under 1 just above the plasmon, is looked for only where the plasmon lies under 5 eV.", "At 633 nm, by axis, ε is −1.3 + 27i across c and 13 + 23i along c. Depending on the polarisation, it reflects 59% across c and 51% along c, a contrast of 8 points.", "The absorption of a small sphere of it in water has no strong, clear peak between 0.5 and 5 eV, but rises to 68 μm² per μm³ by 5 eV. The sphere's plasmon needs ε₁ near −3.5 and a small ε₂.", "From 0.89 eV to 2.98 eV, ε₁ is negative for one polarisation and positive for another. But to count as hyperbolic it has to be larger in size than ε₂ in both, and no such range is 0.05 eV wide. Within that stretch it comes nearest at 1.72 eV, where ε is −3.7 + 29i across c and 9.4 + 18i along c."]}, "run_times": {"this_property": ["r²SCAN single point with independent-particle optics (3 atoms, 1,134 k-points, 36 empty bands): 1.7 min on 4 vCPUs (AMD EPYC)."]}}